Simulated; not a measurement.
{"formula": "Bi3O2(PO4)2", "space_group": "P-1", "property": "orbital make-up of the electronic states", "method": {"name": "r²SCAN, with Löwdin's projections of the states", "program": "our DFT code", "known_error": "In our tests on 61 crystals, our DFT code and VASP agreed within 0.05 eV on a centre and 1 point on a share nine times in ten, but another choice of orbitals often changes a share by 10 to 60% of itself, and typically moves a centre by 0.1 eV, or by 0.3 for an early metal's d and 0.7 for a metal's p."}, "notes": ["Our DFT code projects the states on free atoms' orbitals, made orthogonal by Löwdin's method, and our own script averages over energy, so counts and shares are approximate.", "A shell's centre is the mean energy of the middle 80% of its filled states, over all its element's atoms, and its marks are the means around their 10% and 90% points. Its count includes its share of the bonds, so a formally empty shell has one too.", "What a shell has below the lowest energy that is counted, as in the 2s bands of N, O and F, is left out, so its count can be short.", "Energies are from the valence-band top, and states are counted down to −12 eV, or −17 for Bi 6s. A shell may have gaps between its marks, so its centre is a mean and needn't be a level. Weight in a distant band can pull a mark far out, and the centre too.", "The shares of the highest filled and the lowest empty state are means over any states that are degenerate with them. Those within 0.3 eV can differ, since a flatter band nearby can outweigh that state.", "The rest of the states lies in shells that aren't named, such as most elements' outer s, or in no orbital, as between the atoms.", "These states are calculated without spin–orbit coupling, which would split Bi 6p.", "The remaining notes are on the crystal's structure and ground state.", "r²SCAN can choose the wrong magnetic order, or give one to a crystal that really has none."], "caution": "The crystal's structure or ground state is in some doubt; see the notes after the results.", "structure": {"cell": {"a": 6.863, "b": 7.075, "c": 9.209, "alpha": 111.94, "beta": 106.88, "gamma": 90.74}, "sites": [["Bi", "2i", 0.1959, 0.3282, 0.4036], ["Bi", "2i", 0.2293, 0.105, 0.977], ["Bi", "2i", 0.2745, 0.7271, 0.1978], ["P", "2i", 0.2313, 0.4663, 0.7944], ["P", "2i", 0.3154, 0.8647, 0.5991], ["O", "2i", 0.0697, 0.4855, 0.6448], ["O", "2i", 0.1004, 0.9618, 0.1248], ["O", "2i", 0.1224, 0.3389, 0.8597], ["O", "2i", 0.134, 0.8832, 0.6657], ["O", "2i", 0.2134, 0.3831, 0.184], ["O", "2i", 0.2708, 0.9312, 0.4514], ["O", "2i", 0.3256, 0.6755, 0.9392], ["O", "2i", 0.3771, 0.6467, 0.5396], ["O", "2i", 0.3928, 0.3568, 0.7221], ["O", "2i", 0.504, -0.002, 0.746]], "relaxed_in": "r²SCAN", "starting_structure": "a calculated one from the Materials Project"}, "values": {"filled_shells": {"Bi 6s": {"electrons_per_atom": 1.7, "centre_eV": -7.93, "lower_mark_eV": -10.2, "upper_mark_eV": -1.0}, "Bi 6p": {"electrons_per_atom": 1.2, "centre_eV": -3.93, "lower_mark_eV": -6.7, "upper_mark_eV": -1.2}, "P 3p": {"electrons_per_atom": 1.0, "centre_eV": -5.15, "lower_mark_eV": -6.5, "upper_mark_eV": -2.8}, "O 2p": {"electrons_per_atom": 5.0, "centre_eV": -2.79, "lower_mark_eV": -6.6, "upper_mark_eV": -0.7}}, "shares_within_0.3_eV_of_the_valence_band_top_percent": {"O 2p": 81, "Bi 6s": 13, "Bi 6p": 4, "the rest": 2}, "shares_within_0.3_eV_of_the_conduction_band_bottom_percent": {"O 2p": 73, "Bi 6s": 18, "Bi 6p": 5, "P 3p": 1, "the rest": 4}, "shares_of_the_highest_filled_state_percent": {"O 2p": 75, "Bi 6s": 18, "Bi 6p": 4, "the rest": 3}, "shares_of_the_lowest_empty_state_percent": {"O 2p": 72, "Bi 6s": 19, "Bi 6p": 4, "P 3p": 1, "the rest": 4}}, "ground_state": {"method": "r²SCAN", "program": "our DFT code", "energy_above_hull_meV_per_atom": 55, "magnetic_order": "antiferromagnetic"}, "notes_on_the_results": {"notes": ["The remaining notes are on the crystal's structure and ground state.", "Learned potentials relaxed some other structures of this formula and put them higher, and DFT didn't calculate them, so one may still be lower.", "The ground state's band edges weren't searched for again with spin–orbit coupling, so its gap with that may be too wide.", "In r²SCAN, a gap as narrow as this crystal's is often half the real one, or less.", "By the formula's charges, its Bi has a partly filled s shell, so in the real crystal those ions may split into two valences, and have no moments. In our tests the lowest forms of BaBiO₃, SrBiO₃ and BiO₂ had two Bi sites and no moments."]}, "run_times": {"this_property": ["Our DFT code, r²SCAN single point with density of states (60 atoms, 48 k-points, 294-point k-mesh for the density of states, spin-polarised): 7.8 min on 16 vCPUs (AMD EPYC)."]}}